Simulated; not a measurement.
{"formula": "LiAgAl2Te4", "space_group": "I-4", "property": "refractive index and optical absorption", "method": {"name": "r²SCAN+rVV10 by independent particles, moved to HSE06's gap, without excitons, local fields, phonons or spin–orbit coupling", "program": "dft", "known_error": "In our tests on 54 crystals with direct gaps over 1.2 eV, it missed the refractive index measured below the gap by 3% on average, while Abbe numbers were about a quarter too high, and absorption near the edge was often only half the measured."}, "notes": ["If p, d or f levels of Te form a band edge, spin–orbit coupling mixes them, which can shrink the spread between polarisations.", "The onsets share the error of HSE06's gap. In our tests on 80 compounds of Cu or Ag, HSE06 missed the measured gap by 0.35 eV on average, and was usually too narrow.", "The remaining notes are on the crystal's structure and ground state.", "r²SCAN+rVV10 puts Cu's and Ag's filled d levels too high, so such a compound's gap is typically 0.6 to 1.1 eV too narrow, and can close.", "With spin–orbit coupling a gap in r²SCAN+rVV10 is usually too narrow, so it needn't be nearer the real one than the gap without."], "caution": "Some of these results are doubtful; see the notes after them.", "structure": {"cell": {"a": 6.336, "c": 11.906}, "sites": [["Li", "2a", 0, 0, 0], ["Ag", "2c", 0, 0.5, 0.25], ["Al", "2b", 0, 0, 0.5], ["Al", "2d", 0, 0.5, 0.75], ["Te", "8g", 0.2316, 0.2538, 0.6228]], "relaxed_in": "r²SCAN+rVV10", "starting_structure": "a calculated one from the Open Quantum Materials Database"}, "values": {"refractive_index_at_long_wavelengths": 2.57, "electronic_permittivity": 6.58, "refractive_index_at_589_nm": 2.79, "birefringence_at_long_wavelengths": 0.013, "birefringence_at_589_nm": 0.007, "abbe_number": 8.4, "onset_of_direct_absorption_at_1_per_μm_eV": 2.9, "onset_above_band_gap_eV": 0.11, "onset_of_direct_absorption_at_10_per_μm_eV": 3.37, "direct_absorption_at_589_nm_per_μm": 0, "efficiency_of_an_ideal_solar_cell_0.5_μm_thick_by_direct_absorption_percent": 6.0}, "ground_state": {"method": "r²SCAN+rVV10", "program": "dft", "energy_above_hull_meV_per_atom": 0, "magnetic_order": "none"}, "notes_on_the_results": {"notes": ["Every transition is moved up by 0.38 eV, which makes the least direct gap 2.79 eV, as in HSE06. That is also its band gap.", "The transition across r²SCAN+rVV10's least direct gap, at Γ, is allowed: its Kane energy 2|p|²/m is 3.39 eV, as a mean over polarisations (0.00 across c and 10 along c). Another strong transition lies only 0.12 eV higher, and isn't counted.", "Some polarisation reaches 1 per μm at 2.81 eV, and at 2.92 eV all of them do, a spread of 0.11 eV. By axis, it is first reached at 2.92 eV across c and 2.81 eV along c.", "Up to 10 eV, the mean ε₂, smoothed by 0.1 eV, has peaks of 7.9 at 3.7 eV and 12 at 5.4 eV.", "Sunlight (AM1.5G) offers 3.2 mA/cm² above the band gap of 2.79 eV, of which a film 500 nm thick on a mirror, with no reflection at its front, absorbs 2.6. With only the radiative loss of a perfect absorber with that gap, a film's efficiency would be 6.0%.", "Spin–orbit coupling, which is left out, narrows the least direct gap by 0.24 eV, and may move the onsets by as much. The Abbe number would be lower, with the edge so near to blue light."]}, "run_times": {"this_property": ["HSE06 single point with band energies (8 atoms, 4×4×4 k-mesh, bands at 3 k-points): 26 s on 16 vCPUs (Intel Xeon).", "r²SCAN+rVV10 single point with independent-particle optics (8 atoms, 75 k-points, 89 bands, k·p interpolation between the k-points): 23 s on 4 vCPUs (AMD EPYC).", "r²SCAN+rVV10 single point with independent-particle optics (8 atoms, 75 k-points, 1 k-point for the optics, 16 empty bands): 24 s on 4 vCPUs (AMD EPYC).", "Together these used 10 vCPU-minutes."]}}